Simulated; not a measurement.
{"formula": "KTaO3", "space_group": "Pm-3m", "property": "the electronic and static permittivities, Born charges and optical vibrations at Γ", "method": {"name": "the dielectric response, starting from the crystal as relaxed in revPBE+D3", "program": "our DFT code", "run_in": "revPBE+D3", "as_run": ["Our DFT code calculated the response to a field and the vibrations at Γ by perturbation theory in revPBE+D3, for the relaxed crystal."], "by_quantity": ["birefringence: revPBE+D3, of the electrons alone, at long wavelengths; in size", "refractive index: revPBE+D3, of the electrons alone, at long wavelengths"], "in_general": "Perturbation theory gives the electronic permittivity and, except in most magnets, the Born charges. Where it can't take the ground state's functional, another stands in. Harmonic vibrations give the ions' part. Against measurements, r²SCAN's electronic permittivity was typically 5% off (HSE06's 2%), at worst 31% high or 66% low, and the top frequency 3%. Across 120 crystals, r²SCAN's static permittivity was typically 4% off below 20, and 21% above. Our DFT code gives the electrons' response and force constants. A repeat uses VASP. Our own scripts take slopes where runs give only forces or Berry phases, impose symmetry and sum rules, find the modes, and apply Gonze and Lee's formulas."}, "notes": ["Our DFT code calculated the response to a field and the vibrations at Γ by perturbation theory in revPBE+D3, for the relaxed crystal."], "caution": "Some of these results are doubtful; see the notes after them.", "structure": {"cell": {"a": 4.007}, "sites": [["K", "1a", 0, 0, 0], ["Ta", "1b", 0.5, 0.5, 0.5], ["O", "3c", 0, 0.5, 0.5]], "relaxed_in": "revPBE+D3", "starting_structure": "a measured one from the Crystallography Open Database"}, "values": {"electronic_permittivity": 5.34, "static_permittivity": null, "refractive_index": 2.311, "birefringence": 0, "lowest_optical_vibration_at_Γ_in_cm⁻¹": -33, "highest_vibration_at_Γ_without_the_longitudinal_shift_in_cm⁻¹": 521, "highest_vibration_at_Γ_with_the_longitudinal_shift_in_cm⁻¹": 782}, "notes_on_the_results": {"notes": ["Electronic permittivity ε∞, with the ions held: 5.34. Well below the gap and above the vibrations, the mean gives a refractive index of 2.311.", "Born charges in e, as means over directions: K +1.15, Ta +8.72, O −3.29 (principal values −6.56, −1.66 and −1.66).", "The static permittivity is too unsure to count as a result. A polar vibration, at 33i cm⁻¹, is too near zero to tell whether the crystal would distort, since for such a vibration a real frequency under 48 cm⁻¹ can't be told from an imaginary one. From the electrons and the real vibrations alone, the static permittivity would be 14.2.", "Optical vibrations at Γ, without the longitudinal shift, in cm⁻¹: 33i* (×3), 186* (×3), 264 (×3), 521* (×3). Those marked * are infrared-active. The lowest one's kinetic energy is 69% O and 27% Ta, and the highest one's 100% O. With the field that a long polar wave brings, the highest frequency in any direction is 782 cm⁻¹, and that vibration's kinetic energy is 92% O."], "on_the_method": {"caveats": ["The static permittivity is too unsure to count as a result. A polar vibration, at 33i cm⁻¹, is too near zero to tell whether the crystal would distort, since for such a vibration a real frequency under 48 cm⁻¹ can't be told from an imaginary one."]}}, "run_times": {"this_calculation": ["Our DFT code, revPBE+D3 DFPT Γ-point phonons, permittivity and Born charges with their ground state (5 atoms, 256 k-points, 256-point k-mesh for the field's response in a reduced basis): 26 s on 4 vCPUs (AMD EPYC)."]}}